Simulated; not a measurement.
{"material": "amorphous SiO₂/largely crystalline HfO₂ with an oxide layer of 50% Ba and 50% Dy", "family": "dipole layers between amorphous silica and largely crystalline hafnia", "design": {"dopant": "Dy", "codopant": "Ba", "share": 50}, "added_cations_1e14_per_cm2": {"Ba": 3.63, "Dy": 3.63}, "method": "Learned potentials made this structure. NEP89 quenched the two films, and PET-MAD relaxed them, and then, with every mass set to 25 u, melted the middle of the stack at 5000 K, held it at 3200 K for 4.5 ps, cooled it to 1400 K in 9 ps and then to 100 K, and relaxed it. r²SCAN in our DFT code at 500 eV (PAW, Γ point, dipole correction) then relaxed it for up to 12 steps, towards 0.12 eV/Å. Atoms tagged 0 stayed where the potentials put them, and those tagged 2 moved as one body. The undoped stacks' and crystalline oxides' values were calculated beforehand in our DFT code, with the same PAW files. A threshold shift is the vacuum step of a blank, which is the same stack with a layer of HfO₂, less this stack's. The learned potential is poor for open 4f shells, so it melted Y in place of Dy, and only the DFT relaxation tells the two apart. There Dy is trivalent, with its 4f electrons held in the core, so their levels are left out of the gap.", "check_against_measurements": "This method missed its check: for six elements, differences between mean shifts were 0.32 V off, where 0.25 was allowed and predicting no change gives 0.44. That supports a large change's direction, and not its size. The other quantities are unchecked. No measured shift was compared for Ba. Measured with Dy alone, in other stacks: about −0.25 V from a 1 nm cap, of which an unknown share reached the interface (Van Elshocht et al., Journal of Vacuum Science and Technology B 27, 209, 2009).", "limits": "There is no silicon channel, gate metal or fixed charge, and the layer was put at the interface by hand. The potentials have no explicit long-range electrostatics. PET-MAD's energies favour large dipoles more than r²SCAN's do, so it probably exaggerates differences between layers. The slab's free faces can set its gap. The melt's height is fixed by an assumed volume for each oxide, which the added thickness mostly repeats.", "note": "This is one small glass. Its step scatters from glass to glass by 0.6 to 1.2 V, depending on the layer, so only the mean of many is a prediction. A state's shares are as our DFT code divides it among the atoms, and another division would give other shares.", "caution": "Some of these results are doubtful; see the notes after them.", "zero_of_the_shifts": "The blank only adds HfO₂ to HfO₂, which should shift nothing, yet its vacuum step lies 0.26 ± 0.05 V from that of the stack with no layer, for an unknown cause. So the zero of these shifts is unsure by about that much, and those from the blank were mostly more negative than the measured ones.", "threshold_shift_of_all_cells_V": {"mean": -0.98, "standard_error": 0.08, "cells": 128, "mean_from_the_stack_with_no_layer": -0.715}, "r2SCAN": {"vacuum_step_hafnia_less_silica_eV": -1.448, "slab_gap_eV": 3.807, "highest_filled_state_shares": {"Si": 0.03, "O": 0.92, "Hf": 0.0, "Dy": 0.04, "Ba": 0.01}, "lowest_empty_state_shares": {"Si": 0.0, "O": 0.4, "Hf": 0.6, "Dy": 0.0, "Ba": 0.0}, "threshold_shift_V": -0.527, "largest_force_left_eV_per_angstrom": 0.108, "dopants": {"Ba": {"effective_coordination_number": 5.21, "oxygen_bond_angstrom": 2.704, "share_of_its_oxygens_on_Si": 0.71, "share_of_its_oxygens_on_Hf": 0.29}, "Dy": {"effective_coordination_number": 4.53, "oxygen_bond_angstrom": 2.221, "share_of_its_oxygens_on_Si": 0.55, "share_of_its_oxygens_on_Hf": 0.5}}, "Si_O_Si_bridges": 41, "oxygens_on_one_Si": 14, "O_O_bonds": 0}, "structure_from_the_learned_potentials": {"cell_angstrom": [10.5, 10.5, 30.0], "elements": "Si Si O O O Si O Si Si O O Si O O Si O O O O O O Si O O Si Si Si Si O O O Si O O O O Si O Si O O O O O Si O O O Si O O Si O Si O O Si O O O Si O Si O O O O O Si O Si O O O O Hf O Hf O Hf O O Hf O Hf Hf O O Hf O O O Hf O Hf O Hf O O O Hf O Hf O Hf Hf O Hf O O O O O O O O O O O O Hf O O O O Hf Hf O O Hf O O O Hf Hf Hf O Hf O O Hf O O O O O Dy Dy O O Dy Ba Ba Dy O O Ba O O Ba O O", "tags": "011011000100011110110110101111011001110111111100100100111010000011000100212111112222122221121212211111221112212111212121221212121222212221112211111111111111111111", "positions_angstrom": [[5.265, 9.789, 6.492], [7.423, 5.842, 9.502], [0.987, 7.849, 15.028], [4.364, 3.748, 6.896], [8.486, 5.222, 10.564], [2.283, 7.208, 14.122], [2.082, 4.79, 7.547], [4.171, 7.804, 8.505], [0.012, 1.104, 7.219], [3.794, 7.995, 10.035], [4.382, 6.175, 8.224], [0.307, 8.926, 6.227], [2.952, 1.602, 7.702], [2.512, 2.929, 12.397], [0.361, 0.087, 12.575], [9.405, 1.94, 16.168], [5.386, 5.715, 15.193], [5.263, 8.869, 7.869], [8.689, 2.475, 9.717], [10.111, 0.756, 11.302], [6.665, 4.502, 9.017], [6.522, 7.7, 11.819], [1.715, 2.922, 9.452], [0.81, 10.486, 6.33], [2.974, 1.536, 11.872], [8.231, 9.89, 6.464], [0.717, 8.668, 16.429], [5.246, 7.156, 14.471], [2.432, 7.834, 12.641], [4.578, 1.124, 12.121], [0.596, 0.721, 8.717], [9.872, 0.617, 15.38], [2.077, 5.611, 14.1], [3.448, 6.298, 5.856], [4.139, 8.991, 5.566], [5.926, 9.156, 11.71], [9.616, 7.774, 11.712], [6.089, 3.19, 11.265], [2.056, 1.378, 9.035], [2.02, 0.256, 12.511], [9.41, 8.122, 10.107], [0.66, 10.303, 16.08], [6.581, 6.92, 10.375], [6.151, 2.397, 13.85], [9.336, 3.928, 10.18], [7.553, 1.254, 11.923], [1.498, 8.148, 5.436], [10.365, 4.466, 9.023], [8.893, 1.807, 11.215], [6.758, 9.815, 5.805], [2.825, 8.132, 7.647], [5.477, 3.661, 9.826], [8.307, 6.558, 8.316], [2.994, 7.885, 6.039], [10.303, 9.063, 12.541], [2.862, 0.827, 10.324], [6.083, 1.982, 12.335], [8.932, 0.849, 6.856], [10.432, 0.98, 13.872], [9.318, 9.075, 5.538], [3.603, 5.219, 7.117], [0.397, 2.699, 7.108], [4.455, 2.186, 7.503], [5.073, 0.924, 6.666], [4.117, 4.377, 10.07], [10.358, 6.454, 12.176], [5.297, 2.321, 8.902], [10.45, 8.149, 7.645], [1.056, 3.74, 8.217], [5.504, 6.884, 12.842], [9.045, 8.014, 8.475], [8.076, 9.159, 7.897], [2.15, 5.634, 24.504], [9.036, 9.666, 20.867], [9.146, 5.634, 24.501], [9.056, 8.527, 19.146], [7.2, 7.569, 20.079], [3.728, 5.613, 20.426], [0.451, 4.194, 18.793], [7.4, 0.683, 20.338], [9.139, 2.824, 24.56], [2.145, 0.383, 24.51], [0.397, 1.675, 24.138], [0.401, 0.422, 22.555], [2.186, 3.039, 18.79], [9.152, 9.513, 23.041], [9.151, 0.385, 24.512], [0.396, 3.148, 22.752], [3.898, 6.924, 24.136], [6.172, 7.182, 17.612], [2.228, 1.708, 20.494], [5.647, 8.074, 24.564], [7.58, 5.658, 20.387], [5.643, 0.383, 24.497], [2.398, 8.487, 19.308], [7.406, 0.416, 22.554], [2.149, 4.261, 23.033], [9.468, 6.662, 19.709], [5.673, 4.733, 20.72], [4.218, 7.423, 19.773], [5.657, 3.229, 18.913], [5.681, 9.792, 20.825], [9.143, 4.259, 23.035], [7.384, 5.67, 22.554], [0.364, 5.373, 20.389], [4.028, 0.69, 20.406], [4.089, 0.846, 15.512], [5.641, 4.264, 23.037], [2.15, 2.826, 24.561], [6.392, 8.196, 14.931], [2.148, 8.076, 24.562], [3.813, 4.443, 18.848], [7.436, 9.775, 18.697], [7.4, 4.687, 18.643], [7.402, 8.394, 22.752], [2.255, 2.748, 16.872], [5.643, 5.632, 24.515], [9.225, 1.639, 20.303], [3.886, 0.414, 22.549], [3.732, 7.689, 14.786], [5.649, 9.505, 23.033], [5.64, 2.824, 24.561], [3.988, 9.798, 18.759], [3.899, 8.39, 22.744], [8.326, 5.809, 15.633], [3.893, 1.674, 24.13], [6.695, 5.48, 16.711], [3.895, 3.138, 22.736], [2.07, 8.594, 17.304], [7.397, 6.923, 24.138], [0.401, 8.394, 22.742], [0.402, 5.671, 22.549], [7.39, 3.144, 22.742], [0.466, 0.554, 20.368], [0.401, 6.928, 24.132], [2.15, 9.512, 23.035], [3.902, 5.667, 22.553], [5.768, 8.512, 19.029], [4.059, 1.866, 18.653], [0.438, 9.311, 19.244], [7.393, 1.677, 24.132], [9.153, 8.074, 24.564], [2.308, 9.707, 20.906], [9.109, 4.44, 20.959], [8.081, 7.726, 12.453], [8.696, 10.044, 15.194], [3.801, 9.235, 11.715], [2.791, 0.578, 16.957], [2.145, 4.375, 20.93], [5.694, 1.882, 20.636], [9.319, 2.691, 18.304], [2.37, 5.51, 11.206], [3.874, 3.486, 14.894], [8.478, 7.915, 14.884], [0.675, 1.483, 18.572], [1.851, 6.711, 19.998], [10.23, 4.455, 14.049], [5.819, 3.633, 16.929], [7.229, 1.917, 18.625], [6.512, 0.922, 15.918], [9.646, 3.27, 11.704], [9.782, 8.21, 17.054]]}, "structure_after_r2SCAN": {"cell_angstrom": [10.5, 10.5, 30.0], "elements": "Si Si O O O Si O Si Si O O Si O O Si O O O O O O Si O O Si Si Si Si O O O Si O O O O Si O Si O O O O O Si O O O Si O O Si O Si O O Si O O O Si O Si O O O O O Si O Si O O O O Hf O Hf O Hf O O Hf O Hf Hf O O Hf O O O Hf O Hf O Hf O O O Hf O Hf O Hf Hf O Hf O O O O O O O O O O O O Hf O O O O Hf Hf O O Hf O O O Hf Hf Hf O Hf O O Hf O O O O O Dy Dy O O Dy Ba Ba Dy O O Ba O O Ba O O", "tags": "011011000100011110110110101111011001110111111100100100111010000011000100212111112222122221121212211111221112212111212121221212121222212221112211111111111111111111", "positions_angstrom": [[5.265, 9.789, 6.492], [7.467, 5.811, 9.507], [1.338, 7.442, 14.925], [4.364, 3.748, 6.896], [8.498, 5.138, 10.569], [2.697, 6.866, 14.116], [2.082, 4.79, 7.547], [4.171, 7.804, 8.505], [0.012, 1.104, 7.219], [3.865, 8.012, 10.044], [4.382, 6.175, 8.224], [0.307, 8.926, 6.227], [2.952, 1.602, 7.702], [2.58, 2.752, 12.436], [0.585, -0.064, 12.494], [9.853, 1.546, 16.17], [5.849, 5.309, 15.156], [5.263, 8.869, 7.869], [8.824, 2.393, 9.655], [10.32, 0.685, 11.277], [6.665, 4.502, 9.017], [6.745, 7.555, 11.903], [1.723, 2.926, 9.451], [0.81, 10.486, 6.33], [3.115, 1.427, 11.811], [8.231, 9.89, 6.464], [1.139, 8.275, 16.31], [5.64, 6.784, 14.515], [2.833, 7.646, 12.717], [4.736, 1.044, 12.007], [0.596, 0.721, 8.717], [10.287, 0.245, 15.346], [2.484, 5.286, 13.95], [3.448, 6.298, 5.856], [4.139, 8.991, 5.566], [6.138, 9.013, 11.934], [9.801, 7.658, 11.632], [6.284, 3.073, 11.213], [2.056, 1.378, 9.035], [2.238, 0.084, 12.432], [9.466, 8.105, 10.081], [1.104, 9.906, 15.951], [6.688, 6.915, 10.397], [6.431, 2.148, 13.745], [9.376, 3.87, 10.177], [7.718, 1.057, 11.756], [1.498, 8.148, 5.436], [10.365, 4.466, 9.023], [9.064, 1.683, 11.127], [6.758, 9.815, 5.805], [2.825, 8.132, 7.647], [5.561, 3.611, 9.855], [8.307, 6.558, 8.316], [2.994, 7.885, 6.039], [10.565, 8.913, 12.429], [2.929, 0.826, 10.26], [6.285, 1.814, 12.219], [8.932, 0.849, 6.856], [10.722, 0.766, 13.845], [9.318, 9.075, 5.538], [3.603, 5.219, 7.117], [0.397, 2.699, 7.108], [4.455, 2.186, 7.503], [5.073, 0.924, 6.666], [4.224, 4.318, 10.192], [10.573, 6.332, 12.005], [5.297, 2.321, 8.902], [10.45, 8.149, 7.645], [1.056, 3.74, 8.217], [5.837, 6.603, 12.88], [9.045, 8.014, 8.475], [8.076, 9.159, 7.897], [2.767, 5.019, 24.288], [9.632, 9.077, 20.687], [9.763, 5.019, 24.284], [9.602, 7.948, 18.992], [7.779, 6.988, 19.917], [4.324, 5.037, 20.208], [1.066, 3.68, 18.584], [7.96, 0.099, 20.15], [9.756, 2.21, 24.344], [2.762, -0.232, 24.294], [1.014, 1.06, 23.922], [1.018, -0.193, 22.338], [2.745, 2.459, 18.634], [9.769, 8.898, 22.824], [9.768, -0.23, 24.295], [1.013, 2.533, 22.535], [4.515, 6.309, 23.92], [6.866, 6.575, 17.475], [2.827, 1.103, 20.315], [6.264, 7.459, 24.347], [8.185, 5.076, 20.172], [6.26, -0.232, 24.28], [2.993, 7.915, 19.073], [8.023, -0.198, 22.337], [2.766, 3.646, 22.816], [10.046, 6.08, 19.522], [6.279, 4.137, 20.492], [4.812, 6.83, 19.518], [6.217, 2.644, 18.73], [6.265, 9.187, 20.62], [9.76, 3.644, 22.818], [8.001, 5.055, 22.338], [0.972, 4.825, 20.183], [4.608, 0.086, 20.193], [4.496, 0.283, 15.177], [6.258, 3.648, 22.82], [2.767, 2.211, 24.344], [6.784, 7.832, 14.973], [2.765, 7.461, 24.346], [4.391, 3.866, 18.646], [8.01, 9.206, 18.527], [8.036, 4.082, 18.429], [8.019, 7.779, 22.535], [2.796, 2.19, 16.709], [6.26, 5.017, 24.298], [9.779, 1.038, 20.167], [4.503, -0.2, 22.332], [4.112, 7.236, 14.89], [6.266, 8.89, 22.817], [6.257, 2.209, 24.344], [4.589, 9.209, 18.512], [4.516, 7.775, 22.527], [8.834, 5.343, 15.408], [4.51, 1.059, 23.914], [7.268, 4.889, 16.517], [4.512, 2.523, 22.519], [2.536, 8.159, 17.106], [8.014, 6.308, 23.922], [1.018, 7.779, 22.525], [1.019, 5.056, 22.333], [8.007, 2.529, 22.525], [1.035, -0.037, 20.174], [1.018, 6.312, 23.916], [2.766, 8.897, 22.818], [4.519, 5.052, 22.336], [6.362, 7.939, 18.822], [4.632, 1.275, 18.44], [1.014, 8.718, 19.09], [8.01, 1.062, 23.916], [9.77, 7.459, 24.347], [2.934, 9.092, 20.687], [9.722, 3.832, 20.721], [8.328, 7.575, 12.454], [9.14, 9.646, 15.138], [4.038, 9.14, 11.808], [3.333, 0.044, 16.746], [2.744, 3.786, 20.713], [6.243, 1.292, 20.466], [9.83, 2.231, 18.28], [2.473, 5.582, 11.094], [4.239, 3.161, 14.793], [8.875, 7.506, 14.816], [1.209, 0.968, 18.443], [2.465, 6.131, 19.765], [10.773, 3.952, 13.981], [6.353, 3.064, 16.747], [7.775, 1.341, 18.473], [6.912, 0.498, 15.666], [9.715, 3.167, 11.669], [10.223, 7.774, 16.93]]}, "notes_on_the_results": {"known_limit": "Where our DFT code holds a lanthanide's 4f shell in the core, it uses pslibrary's PAW files with an added f projector. That projector was set by agreement with VASP, so a repeat in VASP isn't wholly independent. "}, "run_times": ["melt and quench of 2 cells with the learned potential PET-MAD, 64 runs (162 atoms): 2,044 to 5,319 s each on 4 vCPUs (AMD EPYC, Intel Xeon).", "r²SCAN relaxation in our DFT code, 128 runs (162 atoms): 120 to 1,355 s each on 16 vCPUs (AMD EPYC, Intel Xeon).", "HSE06 single point in our DFT code, 4 runs (162 atoms): 487 to 841 s each on 16 vCPUs (AMD EPYC)."]}